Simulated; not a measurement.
{"formula": "Ti4Ta4W3", "space_group": "C2/m", "property": "orbital make-up of the electronic states", "method": {"name": "r²SCAN, with Löwdin's projections of the states", "program": "our DFT code", "known_error": "In our tests on 61 crystals, our DFT code and VASP agreed within 0.05 eV on a centre and 1 point on a share nine times in ten, but another choice of orbitals often changes a share by 10 to 60% of itself, and typically moves a centre by 0.1 eV, or by 0.3 for an early metal's d and 0.7 for a metal's p."}, "notes": ["Our DFT code projects the states on free atoms' orbitals, made orthogonal by Löwdin's method, and our own script averages over energy, so counts and shares are approximate.", "A shell's centre is the mean energy of the middle 80% of its filled states, over all its element's atoms, and its marks are the means around their 10% and 90% points. Its count includes its share of the bonds, so a formally empty shell has one too.", "Energies are from the Fermi level, and states are counted down to −17 eV. A shell may have gaps between its marks, so its centre is a mean and needn't be a level. Weight in a distant band can pull a mark far out, and the centre too.", "Densities of states are of both spins, and are converged to about 5%, except beside narrow peaks and in dips. Those at the Fermi level are averaged over about 0.1 eV, so beside a steep edge they take in its tail.", "The rest of the states lies in shells that aren't named, such as most elements' outer s, or in no orbital, as between the atoms. Most metals' empty p shells aren't projected on, so their neighbours' counts and shares take in part of that weight.", "These states are calculated without spin–orbit coupling, which would split Ta 5d and W 5d."], "caution": "The crystal's structure or ground state is in some doubt; see the notes after the results.", "structure": {"cell": {"a": 29.14, "b": 4.541, "c": 2.834, "beta": 95.25}, "sites": [["Ti", "4i", 0.091, 0, 0.7831], ["Ti", "4i", 0.2748, 0, 0.0584], ["Ta", "4i", 0.1811, 0, 0.4591], ["Ta", "4i", 0.454, 0, 0.65], ["W", "2a", 0, 0, 0], ["W", "4i", 0.3646, 0, 0.8647]], "relaxed_in": "r²SCAN", "starting_structure": "a calculated one from the Alexandria database"}, "values": {"filled_shells": {"Ti 3d": {"electrons_per_atom": 2.9, "centre_eV": -1.47, "lower_mark_eV": -3.5, "upper_mark_eV": -0.3}, "Ta 5d": {"electrons_per_atom": 4.1, "centre_eV": -1.95, "lower_mark_eV": -3.8, "upper_mark_eV": -0.5}, "W 5d": {"electrons_per_atom": 5.1, "centre_eV": -2.01, "lower_mark_eV": -3.8, "upper_mark_eV": -0.6}}, "states_at_the_fermi_level_per_eV_per_atom": 0.89, "mean_states_per_eV_per_atom_in_ranges_from_the_fermi_level": {"−1.5 to 0 eV": 1.26, "−0.3 to 0 eV": 0.98, "0 to 0.3 eV": 0.97, "0 to 1.5 eV": 0.76}, "shares_at_the_fermi_level_percent": {"Ti 3d": 43, "Ta 5d": 28, "W 5d": 12, "the rest": 17}, "states_at_the_fermi_level_per_eV_per_atom_of_its_element": {"Ti 3d": 1.06, "Ta 5d": 0.69, "W 5d": 0.38}}, "ground_state": {"method": "r²SCAN", "program": "our DFT code", "energy_above_hull_meV_per_atom": 52, "magnetic_order": "antiferromagnetic", "kind_of_order_is_decided_in_this_method": false}, "notes_on_the_results": {"notes": ["Within 1.5 eV of the Fermi level the density of states, per eV and atom and averaged over about 0.1 eV, is highest (1.48) at −1.15 eV. It stays above half of that from −2.03 to +0.78 eV, which reaches beyond those 1.5 eV. Within 1.5 eV of the Fermi level it is lowest (0.49) at +1.10 eV.", "The remaining notes are on the crystal's structure and ground state.", "The magnetic order is undecided, since the lowest states are too close to rank with confidence. DFT often gives a metal weak moments that the real one lacks, so this one's may not be real."]}, "run_times": {"this_property": ["Our DFT code, r²SCAN single point with density of states (11 atoms, 832 k-points, 5,175-point k-mesh for the density of states, spin-polarised): 8.3 min on 16 vCPUs (AMD EPYC)."]}}